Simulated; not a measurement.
{"formula": "Mg2Ag2In", "space_group": "C2/c", "property": "surface energy and work function", "of": {"face": "(0 0 1)", "termination": "Ag, with Mg at 0.78 Å beneath it as cut"}, "method": {"name": "r²SCAN on a slab", "program": "dft", "known_error": "In our r²SCAN tests, work functions were 0.2 eV too low on average and up to 0.7 (37 faces of 16 crystals), and five elements' mean surface energies within 21% of measurement; compounds' are untested."}, "notes": ["The surface stress is rough: in our test on one face of a metal, it went from 0.8 to 1.9 N/m with the mesh and the thickness.", "The cut breaks 22.7 Mg–Ag (2.94 to 3.03 Å), 7.6 Ag–Ag (2.84 to 3.05 Å), 7.6 Ag–In (2.91 Å), 7.6 Mg–In (3.02 Å) and 3.8 Mg–Mg (3.15 Å) bonds per nm², for the two new faces together.", "The slab is bare and stoichiometric. A learned potential (PET-OMat) chose its cut and starting positions, from which r²SCAN relaxed it. A reconstruction may have been missed, and no other thickness was tried."], "caution": "Some of these results are doubtful; see the notes after them.", "structure": {"cell": {"a": 10.119, "b": 5.232, "c": 7.762, "beta": 110.4}, "sites": [["Mg", "8f", 0.1865, 0.1616, 0.1488], ["Ag", "8f", 0.1082, 0.3314, 0.4581], ["In", "4e", 0, 0.7938, 0.25]], "relaxed_in": "r²SCAN", "starting_structure": "a calculated one from the Alexandria database", "slab": {"atoms": 20, "thickness_A": 14.5, "surface_cell": {"a": 5.23, "b": 5.7, "gamma": 117.3}}}, "values": {"surface_energy_J_per_m2": 0.9, "work_function_eV": 3.93, "tensile_surface_stress_averaged_over_directions_N_per_m": 0.5, "outer_atoms_move_out_from_slab_middle_A": {"Ag": -0.36}}, "ground_state": {"method": "r²SCAN", "program": "dft", "energy_above_hull_meV_per_atom": 18, "magnetic_order": "none"}, "notes_on_the_results": {"notes": ["Another cut of this face, which the learned potential puts about as low or lower, wasn't calculated to the end or failed a check."]}, "run_times": {"this_property": ["The learned potential PET-OMat, first guess at the structure, which DFT may not use (10 atoms): 8 s on 4 vCPUs (AMD EPYC).", "The learned potential PET-OMat, screening and relaxations of candidate slabs, 3 runs (at most 112 atoms): from 27 s (1 face) to 4.3 min (16 faces) on 16 vCPUs (AMD EPYC), summing to 5.5 min.", "r²SCAN relaxation in a fixed cell, 4 runs (cell with vacuum): from 26 s (40 atoms, 20 k-points, 5 steps) to 1.9 min (40 atoms, 28 k-points, 5 steps) on 16 vCPUs, summing to 4.3 min.", "r²SCAN single point, 8 runs: from 40 s (30 atoms, 77 k-points, cell with vacuum) to 3.0 min (40 atoms, 66 k-points, cell with vacuum) on 16 vCPUs, summing to 10 min.", "Together these used 5.4 vCPU-hours.", "These runs were for 4 cuts of its faces together."]}}